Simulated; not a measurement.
{"formula": "Mn2FeNbO6", "space_group": "R3", "property": "surface energy and band edges", "of": {"face": "(0 1 -1 2)", "terminations": ["2 O, with FeNb at 0.29 Å beneath it as cut", "2 O, with 2 Mn at 0.33 Å beneath it as cut"]}, "method": {"name": "r²SCAN+U (U = 1.7 eV on Mn and 2.5 eV on Fe) on a slab", "program": "dft"}, "notes": ["The cut breaks 6.8 Mn–O (2.09 to 2.12 Å), 3.4 Fe–O (1.94 Å) and 3.4 Nb–O (1.91 Å) bonds per nm², for the two new faces together.", "The slab's two sides differ, so its energy and stress are their means, and any pair of numbers is in the order of the terminations.", "With a U, the d or f electrons at a face may have several states, and no other was sought.", "The slab is bare and stoichiometric. A learned potential (PET-OMat) chose its cut.", "The remaining notes are on the crystal's structure and ground state.", "A non-collinear magnetic order, of which none was calculated, may be lower.", "In our tests on oxides, the gap in r²SCAN with a U missed measured ones by 0.5 eV on average, and was about as often too wide as too narrow.", "r²SCAN+U can choose the wrong magnetic order, or give one to a crystal that really has none."], "caution": "Some of these results are doubtful; see the notes after them.", "values": {"mean_surface_energy_J_per_m2": null, "ionisation_energy_eV": null, "electron_affinity_eV": null}, "structure": {"cell": {"a": 5.263, "c": 13.979}, "sites": [["Mn", "3a", 0, 0, 0], ["Mn", "3a", 0, 0, 0.4939], ["Fe", "3a", 0, 0, 0.719], ["Nb", "3a", 0, 0, 0.2156], ["O", "9b", 0.0491, 0.3416, 0.2804], ["O", "9b", 0.0529, 0.7011, 0.7816]], "relaxed_in": "r²SCAN+U (U = 1.7 eV on Mn and 2.5 eV on Fe)", "starting_structure": "a calculated one from the Materials Project", "slab": {"atoms": 100, "thickness_A": 19.1, "surface_cell": {"a": 5.26, "b": 11.13, "gamma": 90.0}}}, "ground_state": {"method": "r²SCAN+U", "program": "dft", "energy_above_hull_meV_per_atom": 36, "magnetic_order": "antiferromagnetic"}, "notes_on_the_results": {"notes": ["As cut, the slab has an electric field inside, from a polar cut or from charge that passes between its sides, and it wasn't relaxed. Another termination of this face needn't have one. Such a field tilts a slab's levels, and makes its energy depend on its thickness. So its figures are unreliable, and none is given as a value."], "on_the_method": {"known_error": "None applies, since it gives no value."}}, "run_times": {"this_property": ["The learned potential PET-OMat, first guess at the structure, which DFT may not use (20 atoms): 13 s on 4 vCPUs (Intel Xeon).", "The learned potential PET-OMat, screening and relaxations of candidate slabs, 5 runs: from 62 s (at most 96 atoms, 1 face) to 8.0 min (at most 200 atoms, 7 faces) on 16 vCPUs (AMD EPYC), summing to 16 min.", "r²SCAN+U single point, 20 runs (spin-polarised): from 19 s (20 atoms, 72 k-points) to 31 min (100 atoms, 66 k-points, cell with vacuum) on 16 vCPUs (AMD EPYC), summing to 2.3 h.", "r²SCAN+U single point, 3 runs (120 atoms, spin-polarised, cell with vacuum): from 13 min (44 k-points) to 1.7 h (66 k-points) on 32 vCPUs, summing to 2.2 h.", "r²SCAN+U single point, 2 runs (20 atoms, spin-polarised): 33 s (56 k-points) and 41 s (72 k-points) on 4 vCPUs (AMD EPYC).", "r²SCAN+U relaxation in a fixed cell, 4 runs (spin-polarised, cell with vacuum): from 2.4 min (60 atoms, 8 k-points, 7 steps) to 13 min (100 atoms, 15 k-points, 9 steps) on 16 vCPUs (AMD EPYC), summing to 30 min.", "r²SCAN+U relaxation in a fixed cell (120 atoms, 28 k-points, spin-polarised, cell with vacuum, 7 steps): 10 min on 32 vCPUs (AMD EPYC).", "HSE06 single point with band energies (20 atoms, 32 k-points, bands at 4 k-points, spin-polarised): 68 s on 16 vCPUs (AMD EPYC).", "r²SCAN+U single point with band energies (20 atoms, 32 k-points, bands at 1 k-point, spin-polarised): 13 s on 4 vCPUs (AMD EPYC).", "r²SCAN+U single point with band energies (100 atoms, 18 k-points, bands at 22 k-points, spin-polarised, cell with vacuum): 6.6 min on 16 vCPUs (AMD EPYC).", "HSE06 single point, 2 runs (spin-polarised, cell with vacuum): 9.8 min (60 atoms, 8 k-points) and 19 min (80 atoms, 12 k-points) on 16 vCPUs (AMD EPYC).", "Together these used 134 vCPU-hours.", "These runs were for 5 cuts of its faces together."]}}